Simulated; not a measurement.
{"formula": "Pd2AgAs", "space_group": "Cmcm", "property": "electric field gradients and quadrupole couplings", "method": {"name": "r²SCAN", "program": "dft", "known_error": "In our tests on 74 crystals, 83 quadrupole couplings of various elements lay typically 10% from the measured ones, and within 25% four times in five, though small ones can be far off."}, "notes": ["The gradients are for atoms at rest. Vzz is the tensor's principal value of largest size. A coupling is the size of eQVzz/h, for the isotope's tabulated quadrupole moment Q (Stone, IAEA, INDC(NDS)-0833, 2021)."], "caution": "Some of these results are doubtful; see the notes after them.", "structure": {"cell": {"a": 3.476, "b": 10.402, "c": 7.215}, "sites": [["Pd", "8f", 0, 0.1367, 0.0435], ["Ag", "4c", 0, 0.4636, 0.25], ["As", "4c", 0, 0.7404, 0.25]], "relaxed_in": "r²SCAN", "starting_structure": "a calculated one from the Alexandria database"}, "values": {"sites": {"Pd": {"Vzz_1e21_V_per_m2": null}, "Ag": {"Vzz_1e21_V_per_m2": 3.25, "asymmetry": 0.11}, "As": {"Vzz_1e21_V_per_m2": -6.8, "asymmetry": 0.22, "Vzz_axis": "along c", "isotope": "75As", "quadrupole_coupling_size_MHz": 51.1, "highest_NQR_line_MHz": 25.8}}}, "ground_state": {"method": "r²SCAN", "program": "dft", "energy_above_hull_meV_per_atom": 35, "magnetic_order": "none"}, "notes_on_the_results": {"notes": ["In 10²¹ V/m², Vzz comes out as −3.02 (asymmetry 0.65) at Pd. That isn't given as a value, since it's what is left of large parts that cancel, on which our codes have disagreed.", "By Löwdin's projections, As's p orbital along the axis of Vzz holds 1.22 electrons, and the two across it 1.16 each on average. These counts move charge from anions to cations, so they compare only between sites with like neighbours, and to about 0.03 electron. In our tests an imbalance of under 0.2 electron followed the gradient poorly.", "At Ag, a coarser mesh of k-points may change the gradient by up to a quarter, or by 0.04 × 10²¹ V/m² where it is small."]}, "run_times": {"this_property": ["r²SCAN single point with electric field gradients, 2 runs (8 atoms): 16 s (1,500 k-points) and 23 s (3,024 k-points) on 16 vCPUs (AMD EPYC).", "r²SCAN single point (8 atoms, 750 k-points): 47 s on 4 vCPUs (AMD EPYC).", "Together these used 14 vCPU-minutes."]}}